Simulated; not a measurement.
{"series": "The ions of Cu(acac)X, in the gas", "what_changes": "the ligand X", "about": "These values are gathered from the members' own records, and the series may have further members that aren't given here. A pair of members is compared in the methods that have both. The methods disagree on it if two put it in opposite orders, each by more than any stated margin, and it's otherwise too close to tell if one is within that margin. Signs are counted likewise. A percentage is null where the mean size is within the margin. Agreement between methods doesn't show that they're right.", "quantities": [{"quantity": "the vertical ionisation energy, in eV", "methods_and_checks": ["Single points in PySCF, in a triple-zeta basis with diffuse functions (quadruple zeta for CCSD(T)), on ωB97X-D3(BJ) structures, with a shared spin–orbit shift and, unless the value is vertical, zero-point energy. A member may never have been made. The check that follows covers only the members that are marked as within it. On 24 measured vertical ionisation energies of transition metals' compounds (d⁰ and d¹⁰ halides and oxides, metallocenes and two carbonyls), ωB97M-V is off by a mean of 0.22 eV (2.3%), which passes the limit of 5% that was set beforehand, as do its trends."], "members": [{"member": "CuH(acac) (X = H)", "ωB97M-V": 8.8, "PBE0-D3(BJ)": 8.77, "r²SCAN-D4": 8.67, "B2GP-PLYP-D3(BJ)": 8.91}, {"member": "Cu(NH2)(acac) (X = NH2, amido)", "note": "In ωB97M-V, Cu(NH2)(acac)⁺ at the neutral's structure is a mixture of spins (⟨S²⟩ is 0.75, against 0.00 for a pure singlet), and no energy is corrected for that.", "ωB97M-V": 8.26, "PBE0-D3(BJ)": 8.04, "r²SCAN-D4": 7.68, "B2GP-PLYP-D3(BJ)": 8.39}, {"member": "Cu(acac)2 (X = acac, acetylacetonato)", "ωB97M-V": 8.27, "PBE0-D3(BJ)": 7.84, "r²SCAN-D4": 7.52, "B2GP-PLYP-D3(BJ)": 8.35}], "agreement": {"margin": 0.05, "all methods": {"on_each_member's_sign": {"agree": 3, "disagree": 0}, "on_each_pair's_order": {"agree": 2, "disagree": 0, "too_close_to_tell": 1}}, "PBE0-D3(BJ) against ωB97M-V": {"on_each_member's_sign": {"agree": 3, "disagree": 0}, "on_each_pair's_order": {"agree": 2, "disagree": 0, "too_close_to_tell": 1}, "mean_difference": -0.227, "mean_absolute_difference_as_percent_of_the_mean_size": 2.7, "mean_absolute_difference_in_changes_between_members_as_percent_of_their_mean_size": 74.1}, "r²SCAN-D4 against ωB97M-V": {"on_each_member's_sign": {"agree": 3, "disagree": 0}, "on_each_pair's_order": {"agree": 2, "disagree": 0, "too_close_to_tell": 1}, "mean_difference": -0.487, "mean_absolute_difference_as_percent_of_the_mean_size": 5.8, "mean_absolute_difference_in_changes_between_members_as_percent_of_their_mean_size": 114.8}, "B2GP-PLYP-D3(BJ) against ωB97M-V": {"on_each_member's_sign": {"agree": 3, "disagree": 0}, "on_each_pair's_order": {"agree": 2, "disagree": 0, "too_close_to_tell": 1}, "mean_difference": 0.107, "mean_absolute_difference_as_percent_of_the_mean_size": 1.3, "mean_absolute_difference_in_changes_between_members_as_percent_of_their_mean_size": 9.3}}}, {"quantity": "the adiabatic ionisation energy, in eV", "methods_and_checks": ["Single points in PySCF, in a triple-zeta basis with diffuse functions (quadruple zeta for CCSD(T)), on ωB97X-D3(BJ) structures, with a shared spin–orbit shift and, unless the value is vertical, zero-point energy. A member may never have been made. Each ion has the lowest form that any start reached. Other isomers weren't searched for, and may lie lower. The check that follows covers only the members that are marked as within it. On 23 measured adiabatic ionisation energies of transition metals' compounds (small oxides, carbonyls, Cp compounds and three monofluorides), ωB97M-V is off by a mean of 0.22 eV (2.9%), which passes the limit of 5% that was set beforehand, as do its trends."], "members": [{"member": "CuH(acac) (X = H)", "note": "CuH(acac)⁺ has 1 stretched or broken Cu–H bond (2.80 Å) and 1 new O–H contact at a bonding distance (0.97 Å). So this value isn't comparable with an intact ion's.", "ωB97M-V": 6.3, "PBE0-D3(BJ)": 6.47, "r²SCAN-D4": 6.99, "B2GP-PLYP-D3(BJ)": 5.76}, {"member": "Cu(NH2)(acac) (X = NH2, amido)", "note": "The triplet of Cu(NH2)(acac)⁺ lies too close to its singlet to be sure of its spin. In ωB97M-V, Cu(NH2)(acac)⁺ is a mixture of spins (⟨S²⟩ is 0.90, against 0.00 for a pure singlet), and no energy is corrected for that.", "ωB97M-V": 7.97, "PBE0-D3(BJ)": 7.8, "r²SCAN-D4": 7.61, "B2GP-PLYP-D3(BJ)": 7.93}, {"member": "Cu(acac)2 (X = acac, acetylacetonato)", "note": "In r²SCAN-D4 the adiabatic ionisation energy is above the vertical one, by up to 0.11 eV in electronic energy, which a method's own lowest structures and states couldn't give. These are single points on ωB97X-D3(BJ)'s, so at least one of the two values is poor there. The singlet of Cu(acac)2⁺ lies too close to its triplet to be sure of its spin.", "ωB97M-V": 7.84, "PBE0-D3(BJ)": 7.75, "r²SCAN-D4": 7.58, "B2GP-PLYP-D3(BJ)": 7.93}], "agreement": {"margin": 0.05, "all methods": {"on_each_member's_sign": {"agree": 3, "disagree": 0}, "on_each_pair's_order": {"agree": 2, "disagree": 0, "too_close_to_tell": 1}}, "PBE0-D3(BJ) against ωB97M-V": {"on_each_member's_sign": {"agree": 3, "disagree": 0}, "on_each_pair's_order": {"agree": 2, "disagree": 0, "too_close_to_tell": 1}, "mean_difference": -0.03, "mean_absolute_difference_as_percent_of_the_mean_size": 1.9, "mean_absolute_difference_in_changes_between_members_as_percent_of_their_mean_size": 20.4}, "r²SCAN-D4 against ωB97M-V": {"on_each_member's_sign": {"agree": 3, "disagree": 0}, "on_each_pair's_order": {"agree": 2, "disagree": 0, "too_close_to_tell": 1}, "mean_difference": 0.0233, "mean_absolute_difference_as_percent_of_the_mean_size": 5.9, "mean_absolute_difference_in_changes_between_members_as_percent_of_their_mean_size": 62.9}, "B2GP-PLYP-D3(BJ) against ωB97M-V": {"on_each_member's_sign": {"agree": 3, "disagree": 0}, "on_each_pair's_order": {"agree": 2, "disagree": 0, "too_close_to_tell": 1}, "mean_difference": -0.163, "mean_absolute_difference_as_percent_of_the_mean_size": 3.0, "mean_absolute_difference_in_changes_between_members_as_percent_of_their_mean_size": 37.7}}}, {"quantity": "the adiabatic electron affinity, in eV", "methods_and_checks": ["Single points in PySCF, in a triple-zeta basis with diffuse functions (quadruple zeta for CCSD(T)), on ωB97X-D3(BJ) structures, with a shared spin–orbit shift and, unless the value is vertical, zero-point energy. A member may never have been made. Each ion has the lowest form that any start reached. Other isomers weren't searched for, and may lie lower. The check that follows covers only the members that are marked as within it. On 36 measured adiabatic electron affinities of transition metals' compounds (mostly oxides and carbonyls, with only two halides), ωB97M-V is off by a mean of 0.20 eV (9.8%), which passes the limit of 12% that was set beforehand, as do its trends."], "members": [{"member": "CuH(acac) (X = H)", "note": "The double hybrid lies 0.60 eV outside the other functionals' range for this value. Either side may be wrong, as where one determinant describes a species badly.", "ωB97M-V": 1.95, "PBE0-D3(BJ)": 1.79, "r²SCAN-D4": 1.74, "B2GP-PLYP-D3(BJ)": 2.55}, {"member": "Cu(NH2)(acac) (X = NH2, amido)", "note": "The double hybrid lies 0.73 eV outside the other functionals' range for this value. Either side may be wrong, as where one determinant describes a species badly.", "ωB97M-V": 1.53, "PBE0-D3(BJ)": 1.34, "r²SCAN-D4": 1.23, "B2GP-PLYP-D3(BJ)": 2.26}, {"member": "Cu(acac)2 (X = acac, acetylacetonato)", "ωB97M-V": 1.28, "PBE0-D3(BJ)": 1.11, "r²SCAN-D4": 1.0, "B2GP-PLYP-D3(BJ)": 1.77}], "agreement": {"margin": 0.05, "all methods": {"on_each_member's_sign": {"agree": 3, "disagree": 0}, "on_each_pair's_order": {"agree": 3, "disagree": 0}}, "PBE0-D3(BJ) against ωB97M-V": {"on_each_member's_sign": {"agree": 3, "disagree": 0}, "on_each_pair's_order": {"agree": 3, "disagree": 0}, "mean_difference": -0.173, "mean_absolute_difference_as_percent_of_the_mean_size": 10.9, "mean_absolute_difference_in_changes_between_members_as_percent_of_their_mean_size": 4.5}, "r²SCAN-D4 against ωB97M-V": {"on_each_member's_sign": {"agree": 3, "disagree": 0}, "on_each_pair's_order": {"agree": 3, "disagree": 0}, "mean_difference": -0.263, "mean_absolute_difference_as_percent_of_the_mean_size": 16.6, "mean_absolute_difference_in_changes_between_members_as_percent_of_their_mean_size": 13.4}, "B2GP-PLYP-D3(BJ) against ωB97M-V": {"on_each_member's_sign": {"agree": 3, "disagree": 0}, "on_each_pair's_order": {"agree": 3, "disagree": 0}, "mean_difference": 0.607, "mean_absolute_difference_as_percent_of_the_mean_size": 38.2, "mean_absolute_difference_in_changes_between_members_as_percent_of_their_mean_size": 35.8}}}, {"quantity": "the peak of the total cross section for ionisation by electrons, in Å²", "methods_and_checks": ["The binary-encounter-Bethe (BEB) model, on PySCF's Hartree–Fock orbitals with its threshold moved to DFT's ionisation energy, or on G₀W₀'s levels from ωB97X-D3(BJ). Both have core potentials beyond Ne. On 1 measured peak cross section of a transition metal's compound, BEB on Hartree–Fock's levels is off by 0.30 Å² (2.0%), but that is too few to judge."], "members": [{"member": "CuH(acac) (X = H)", "BEB on Hartree–Fock's levels": 16.0, "BEB on G₀W₀'s levels": 18.4}, {"member": "Cu(NH2)(acac) (X = NH2, amido)", "BEB on Hartree–Fock's levels": 18.4, "BEB on G₀W₀'s levels": 21.6}, {"member": "Cu(acac)2 (X = acac, acetylacetonato)", "BEB on Hartree–Fock's levels": 29.4, "BEB on G₀W₀'s levels": 34.5}], "agreement": {"BEB on G₀W₀'s levels against BEB on Hartree–Fock's levels": {"on_each_member's_sign": {"agree": 3, "disagree": 0}, "on_each_pair's_order": {"agree": 3, "disagree": 0}, "mean_difference": 3.57, "mean_absolute_difference_as_percent_of_the_mean_size": 16.8, "mean_absolute_difference_in_changes_between_members_as_percent_of_their_mean_size": 20.1}}}, {"quantity": "the mean static electronic polarisability, in Å³", "methods_and_checks": ["ωB97M-V without its VV10 term, in PySCF, with all electrons in x2c-TZVPPall and diffuse functions. The polarisability is the electronic part alone, from the dipole in small static fields. The check that follows covers only the members that are marked as within it. On 16 measured polarisabilities (of hydrides, halides, three metallocenes and OsO4), ωB97M-V is off by a mean of 0.31 Å³ (3.6%), which passes the limit of 6% that was set beforehand, as do its trends."], "members": [{"member": "CuH(acac) (X = H)", "ωB97M-V": 15.1}, {"member": "Cu(NH2)(acac) (X = NH2, amido)", "ωB97M-V": 17.5}, {"member": "Cu(acac)2 (X = acac, acetylacetonato)", "ωB97M-V": 25.3}]}]}